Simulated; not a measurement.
{"formula": "KIn2TiBr6", "space_group": "P-1", "property": "orbital make-up of the electronic states", "method": {"name": "r²SCAN+U+rVV10 (U = 1.4 eV on Ti), with Löwdin's projections of the states", "program": "our DFT code", "known_error": "In our tests on eleven compounds of Cr to Ni, VASP's U, which acts on other orbitals than our DFT code's, gave the d states 1 to 9 points more of the valence edge, in one made the lowest empty state another band's, and moved the d states' centre up by up to 0.4 eV and the anion's p down by up to 0.6 in the five where those were compared, while another choice of orbitals often changes a share by 10 to 60% of itself."}, "notes": ["Our DFT code projects the states on free atoms' orbitals, made orthogonal by Löwdin's method, and our own script averages over energy, so counts and shares are approximate.", "A shell's centre is the mean energy of the middle 80% of its filled states, over all its element's atoms, and its marks are the means around their 10% and 90% points. Its count includes its share of the bonds, so a formally empty shell has one too.", "Energies are from the valence-band top, and states are counted down to −17 eV. A shell may have gaps between its marks, so its centre is a mean and needn't be a level. Weight in a distant band can pull a mark far out, and the centre too.", "The U lowers the filled states of the shell that it acts on and raises the empty ones, so these figures depend on its size.", "The shares of the highest filled and the lowest empty state are means over any states that are degenerate with them. Those within 0.3 eV can differ, since a flatter band nearby can outweigh that state.", "The rest of the states lies in shells that aren't named, such as most elements' outer s, or in no orbital, as between the atoms. Most metals' empty p shells aren't projected on, so their neighbours' counts and shares take in part of that weight.", "These states are calculated without spin–orbit coupling, which would split Br 4p and In 5p.", "The remaining notes are on the crystal's structure and ground state.", "In our tests on five chlorides and bromides, the gap in r²SCAN with a U was up to 1.5 eV too narrow.", "r²SCAN+U+rVV10 can choose the wrong magnetic order, or give one to a crystal that really has none.", "A U can give moments to a compound with one d electron that really has none, as it does the metal SrVO₃, and VO₂, whose ions really pair.", "With a U, an order of the d orbitals can distort a crystal far more than it really does."], "caution": "The crystal's structure or ground state is in some doubt; see the notes after the results.", "structure": {"cell": {"a": 7.326, "b": 7.343, "c": 7.392, "alpha": 68.54, "beta": 68.27, "gamma": 68.97}, "sites": [["K", "1a", 0, 0, 0], ["In", "2i", 0.2616, 0.2809, 0.2569], ["Ti", "1h", 0.5, 0.5, 0.5], ["Br", "2i", 0.1774, 0.6807, 0.3668], ["Br", "2i", 0.3122, 0.6323, 0.8224], ["Br", "2i", 0.3714, 0.181, 0.6804]], "relaxed_in": "r²SCAN+U+rVV10 (U = 1.4 eV on Ti)", "starting_structure": "a calculated one from the Alexandria database"}, "values": {"filled_shells": {"K 3p": {"electrons_per_atom": 6.0, "centre_eV": -13.4, "lower_mark_eV": -13.5, "upper_mark_eV": -13.4}, "In 5s": {"electrons_per_atom": 1.9, "centre_eV": -2.67, "lower_mark_eV": -4.9, "upper_mark_eV": -0.7}, "In 5p": {"electrons_per_atom": 0.8, "centre_eV": null, "lower_mark_eV": null, "upper_mark_eV": -1.2}, "Ti 3d": {"electrons_per_atom": 2.4, "centre_eV": -2.41, "lower_mark_eV": null, "upper_mark_eV": -0.3}, "Br 4p": {"electrons_per_atom": 5.4, "centre_eV": -2.74, "lower_mark_eV": -4.3, "upper_mark_eV": -1.5}}, "shares_within_0.3_eV_of_the_valence_band_top_percent": {"Ti 3d": 50, "Br 4p": 32, "In 5s": 13, "In 5p": 3, "the rest": 1}, "shares_within_0.3_eV_of_the_conduction_band_bottom_percent": {"Ti 3d": 86, "Br 4p": 9, "In 5p": 2, "the rest": 2}, "shares_of_the_highest_filled_state_percent": {"Ti 3d": 42, "Br 4p": 37, "In 5s": 18, "In 5p": 3, "the rest": 1}, "shares_of_the_lowest_empty_state_percent": {"Ti 3d": 88, "In 5p": 6, "Br 4p": 4, "the rest": 2}, "other_spins_edge_below_the_valence_band_top_eV": 0.57, "other_spins_edge_above_the_conduction_band_bottom_eV": 0.64, "top_and_bottom_have_opposite_spins": false}, "ground_state": {"method": "r²SCAN+U+rVV10", "program": "our DFT code", "energy_above_hull_meV_per_atom": 38, "magnetic_order": "ferromagnetic", "kind_of_order_is_decided_in_this_method": false}, "notes_on_the_results": {"notes": ["Part of In 5p lies far down, among the s bands, which pull its lower mark down to −15.0 eV, and can pull its centre too, which comes out at −4.51 eV, so neither is given as a value.", "Part of Ti 3d lies far down, among the s bands, which pull its lower mark down to −6.0 eV, so that isn't given as a value.", "The highest energy at which K 3p holds most of the states is −13.31 eV, and the next band begins 8.10 eV above that.", "The remaining notes are on the crystal's structure and ground state.", "The crystal's relaxation moved far from the starting structure.", "The crystal's relaxation began in space group R3 with 10 atoms in the primitive cell, and didn't keep that symmetry.", "The magnetic order is undecided, since the lowest states are too close to rank with confidence. The spins lie 7.3 Å or more apart and hardly couple, so they would be paramagnetic at all but the lowest temperatures.", "The gap depends on the order: in r²SCAN+U+rVV10 and on the same k-points, another state, with opposed spins and no net moment, has a gap that is 0.30 eV wider.", "The electrons with a U may settle in several states, and this is the lowest that a search found in this cell."]}, "run_times": {"this_property": ["Our DFT code, r²SCAN+U+rVV10 single point with density of states (10 atoms, 4×4×4 k-mesh, 9×9×9 k-mesh for the density of states, spin-polarised): 3.7 min on 16 vCPUs (Intel Xeon)."]}}